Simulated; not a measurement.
{"formula": "RbCeGeS4", "space_group": "P2_1/m", "property": "Bader charges", "method": {"name": "r²SCAN+rVV10, with Bader's analysis of the density", "program": "our DFT code", "known_error": "In our tests on over 100 crystals, our DFT code's and VASP's mean charges of an element differed by 0.01 e in the median, and by about 0.3 e at most, in perchlorates, where our DFT code's match a calculation with all the electrons."}, "notes": ["A Bader charge is not an oxidation state: in a salt it's usually smaller, and in an alloy it also counts how the atoms share the space.", "Our own script averages the atoms' charges, and gives any maximum of the density on a bond between two like atoms of a non-metal or metalloid to those atoms.", "The remaining notes are on the crystal's structure and ground state.", "r²SCAN leaves the 4f electron of trivalent Ce at the Fermi level, which can make an insulator a metal. A partly filled 4f shell has several states in r²SCAN, and a calculation can end in one that is up to 0.1 eV per atom above the lowest.", "r²SCAN+rVV10 can choose the wrong magnetic order, or give one to a crystal that really has none."], "caution": "The crystal's structure or ground state is in some doubt; see the notes after the results.", "values": {"mean_charges_e": {"Rb": 0.84, "Ce": 1.92, "Ge": 1.39, "S": -1.04}, "mean_basin_volumes_Å3": {"Rb": 28.0, "Ce": 20.4, "Ge": 12.1, "S": 31.6}}, "structure": {"cell": {"a": 6.606, "b": 6.65, "c": 8.956, "beta": 108.07}, "sites": [["Rb", "2e", 0.234, 0.25, 0.4368], ["Ce", "2e", 0.2637, 0.25, 0.9465], ["Ge", "2e", 0.7122, 0.25, 0.8193], ["S", "2e", 0.9101, 0.25, 0.0699], ["S", "2e", 0.9092, 0.25, 0.663], ["S", "4f", 0.4915, 0.5077, 0.7829]], "relaxed_in": "r²SCAN+rVV10", "starting_structure": "a calculated one from the Alexandria database"}, "ground_state": {"method": "r²SCAN+rVV10", "program": "our DFT code", "energy_above_hull_meV_per_atom": 0, "magnetic_order": "antiferromagnetic"}, "notes_on_the_results": {"notes": ["The remaining notes are on the crystal's structure and ground state.", "Beside the open 4f shell of trivalent Ce, the gap in r²SCAN+rVV10 usually opens at the 4f levels, and one of this size was typically a third of HSE06's in our tests."]}, "run_times": {"this_property": ["Our DFT code, r²SCAN+rVV10 single point with Bader charges (28 atoms, 48 k-points, spin-polarised): 16 min on 16 vCPUs (Intel Xeon)."]}}